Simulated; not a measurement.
{"formula": "Cu2CdGeSeS3", "space_group": "Cm", "property": "Seebeck coefficient against doping and temperature", "of": {"carriers": "holes"}, "method": {"name": "Boltzmann equation at a constant relaxation time, on r²SCAN's bands with spin–orbit coupling", "program": "The DFT code and BoltzTraP2 26.3.1", "known_error": "In our tests on 18 doped crystals with gaps under 1 eV in r²SCAN, it missed 76 measured coefficients by 24 μV/K in the median, and nine in ten by under 100."}, "notes": ["BoltzTraP2 interpolated the bands from 567 k-points that symmetry leaves distinct, and misses further points near the edges by about 1 meV.", "Each mass is that of one parabolic band with as many holes and the same conductivity or Seebeck coefficient. Those are of the holes alone, and count the undoped crystal's own among them.", "The values without an axis are for grains of all orientations side by side. In so low a symmetry the axes are the conductivity's principal ones, which are found anew at each doping and temperature.", "While one sign of carrier conducts, the coefficient depends on how the relaxation time changes with energy, and not on its length. The second set of values has scattering in proportion to the density of states, which in doped crystals missed measurements by more, nearly always falling short, and sometimes had the wrong sign.", "Doping only moves the Fermi level in the static crystal's bands, which is crude at 10²¹ per cm³. Phonon drag and polarons are left out, and whether the crystal can be so doped or so heated isn't calculated.", "The remaining notes are on the crystal's structure and ground state.", "r²SCAN puts Cu's and Ag's filled d levels too high, so such a compound's gap is typically 0.6 to 1.1 eV too narrow, and can close."], "caution": "Some of these results are doubtful; see the notes after them.", "values": {"net_doping_per_cm3": [1e+18, 1e+19, 1e+20, 1e+21], "seebeck_coefficient_microvolt_per_K": {"300 K": [601, 404, 217, 75], "600 K": [648, 505, 311, 139], "900 K": [-108, 470, 367, 183]}, "seebeck_coefficient_with_scattering_by_density_of_states_microvolt_per_K": {"300 K": [518, 323, 153, 35], "600 K": [-353, 393, 238, 74], "900 K": [-327, -352, 228, 112]}, "seebeck_coefficient_by_axis_microvolt_per_K": {"best conducting": {"300 K": [593, 396, 212, 79], "600 K": [659, 507, 314, 146], "900 K": [-139, 489, 371, 188]}, "second": {"300 K": [595, 398, 210, 69], "600 K": [636, 494, 300, 130], "900 K": [-62, 458, 359, 184]}, "third": {"300 K": [621, 424, 233, 79], "600 K": [648, 517, 321, 140], "900 K": [-120, 459, 370, 177]}}, "conductivity_over_relaxation_time_1e18_per_ohm_m_s": {"300 K": [0.03, 0.3, 3.0, 28], "600 K": [0.029, 0.28, 2.8, 26], "900 K": [0.17, 0.27, 2.5, 23]}, "conductivity_over_relaxation_time_by_axis_1e18_per_ohm_m_s": {"best conducting": {"300 K": [0.035, 0.35, 3.4, 31], "600 K": [0.033, 0.32, 3.2, 29], "900 K": [0.18, 0.31, 2.8, 26]}, "second": {"300 K": [0.034, 0.34, 3.3, 28], "600 K": [0.031, 0.3, 2.9, 25], "900 K": [0.17, 0.27, 2.4, 22]}, "third": {"300 K": [0.022, 0.22, 2.3, 24], "600 K": [0.024, 0.23, 2.3, 22], "900 K": [0.16, 0.24, 2.1, 19]}}, "undoped_seebeck_coefficient_microvolt_per_K": {"600 K": -339, "900 K": -216}, "undoped_seebeck_coefficient_with_scattering_by_density_of_states_microvolt_per_K": {"600 K": -472, "900 K": -297}, "undoped_seebeck_coefficient_by_axis_microvolt_per_K": {"best conducting": {"600 K": -356, "900 K": -236}, "second": {"600 K": -303, "900 K": -188}, "third": {"600 K": -355, "900 K": -223}}, "undoped_conductivity_over_relaxation_time_1e18_per_ohm_m_s": {"600 K": 0.016, "900 K": 0.21}, "undoped_conductivity_over_relaxation_time_by_axis_1e18_per_ohm_m_s": {"best conducting": {"600 K": 0.018, "900 K": 0.23}, "second": {"600 K": 0.016, "900 K": 0.2}, "third": {"600 K": 0.015, "900 K": 0.2}}, "undoped_carriers_of_each_sign_per_cm3": {"600 K": 8e+16, "900 K": 1.2e+18}, "fermi_level_below_the_valence_band_top_eV": {"300 K": [-0.11, -0.05, 0.02, 0.15], "600 K": [-0.28, -0.16, -0.04, 0.13], "900 K": [-0.44, -0.3, -0.12, 0.09]}, "conductivity_mass_in_electron_masses": {"300 K": [0.93, 0.93, 0.94, 1.0], "600 K": [1.0, 1.0, 1.0, 1.1], "900 K": [1.1, 1.1, 1.1, 1.2]}, "seebeck_mass_in_electron_masses": {"300 K": [2.3, 2.3, 2.4, 2.6], "600 K": [2.6, 2.6, 2.6, 2.7], "900 K": [2.7, 2.7, 2.7, 2.8]}, "highest_power_factor_over_relaxation_time_1e10_W_per_m_K2_s": {"300 K": 18, "600 K": 50, "900 K": 76}, "doping_at_that_power_factor_per_cm3": {"300 K": 4e+20, "600 K": 1e+21, "900 K": 1e+21}, "seebeck_coefficient_at_that_power_factor_microvolt_per_K": {"300 K": 123, "600 K": 139, "900 K": 183}, "gap_of_these_bands_eV": 0.61}, "structure": {"cell": {"a": 7.872, "b": 7.862, "c": 6.581, "beta": 126.17}, "sites": [["Cu", "4b", 0, 0.2353, 0], ["Cd", "2a", 0.4909, 0, 0.4775], ["Ge", "2a", 0.9838, 0, 0.4829], ["Se", "2a", 0.3571, 0, 0.762], ["S", "2a", 0.8914, 0, 0.7488], ["S", "4b", 0.3561, 0.2743, 0.2184]], "relaxed_in": "r²SCAN", "starting_structure": "a calculated one from the Open Quantum Materials Database"}, "ground_state": {"method": "r²SCAN", "program": "dft", "energy_above_hull_meV_per_atom": 14, "magnetic_order": "none"}, "notes_on_the_results": {"notes": ["The undoped crystal's own electrons and holes change the coefficient by 10 μV/K or more up to 10¹⁸ per cm³ at 600 K and up to 10¹⁹ at 900 K, and the second set's often at heavier doping and lower temperature too. Those values, of which some even have their sign reversed, hang on the gap, and on giving electrons and holes the same relaxation time. r²SCAN usually makes a gap too narrow. HSE06 gives these bands a gap of 1.40 eV.", "The bands have a gap of 0.61 eV, against a gap of 0.61 eV without spin–orbit coupling.", "Within 0.3 eV of their top, the valence bands have maxima at Γ (one valley, shared by 2 bands), at Γ (one valley, 0.05 eV lower) and at the zone-boundary point k = (1, 0, −0.5) (one valley, 0.21 eV lower). Here k is in the reciprocal axes of the conventional cell. Valleys with a barrier of under 15 meV between them count as one.", "The undoped values hang on the gap, and the coefficient above all on the assumption that electrons and holes have the same relaxation time. At 600 K they hold only for a perfect crystal, since a real one's defects can outnumber so few carriers. At 300 K the gap is too wide for the sums to give them.", "The highest power factor is sought among the dopings of 10¹⁷ to 10²¹ per cm³ that give the coefficient the carriers' own sign, and leave the Fermi level within 0.5 eV of the gap. At 600 and 900 K it is still rising at one of those limits."]}, "run_times": {"this_property": ["r²SCAN+SOC single point with band energies, 4 runs (8 atoms, 120 k-points): from 21 s (bands at 40 k-points) to 90 s (bands at 262 k-points) on 16 vCPUs (AMD EPYC), summing to 3.5 min.", "BoltzTraP2, band interpolation and Boltzmann transport (8 atoms, 12 bands, 567 irreducible k-points): 38 s on 4 vCPUs (AMD EPYC).", "BoltzTraP2, band interpolation and search for valleys (8 atoms, 12 bands, 567 irreducible k-points): 31 s on 4 vCPUs (AMD EPYC).", "Together these used 60 vCPU-minutes."]}}